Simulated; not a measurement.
{"formula": "MnAl2Te4", "space_group": "I-42m", "property": "effective masses", "method": {"name": "r²SCAN+rVV10 without spin–orbit coupling or phonons, as the bare bands' conductivity masses, averaged over each edge's carriers at 300 K", "program": "The DFT code and BoltzTraP2 26.3.1", "known_error": "We have no test on magnets, whose masses depend strongly on the functional."}, "notes": ["A carrier's mass is the harmonic mean over directions.", "The distance to the next band is the least at one k-point, among the states within 0.1 eV of the edge.", "The masses are averaged over magnetic domains.", "Spin–orbit coupling on its heavy atoms can change the masses markedly.", "The moments are held in their order, which a real crystal may have lost at 300 K. Another order, even of nearly the same energy, can halve or double a heavy mass.", "The remaining notes are on the crystal's structure and ground state.", "A real form can lie above another if it is made at high pressure or temperature. DFT can also misrank two forms, as r²SCAN puts rutile above anatase, and hcp Co above bcc.", "Without a U, the gap in r²SCAN+rVV10 of a compound with moments on an open d shell can be several times too narrow.", "With spin–orbit coupling a gap in r²SCAN+rVV10 is usually too narrow, so it needn't be nearer the real one than the gap without.", "r²SCAN+rVV10 can choose the wrong magnetic order, or give one to a crystal that really has none."], "caution": "The crystal's structure or ground state is in some doubt; see the notes after the results.", "structure": {"cell": {"a": 5.929, "c": 12.43}, "sites": [["Mn", "2a", 0, 0, 0], ["Al", "4d", 0, 0.5, 0.25], ["Te", "8i", 0.2305, 0.2305, 0.3784]], "relaxed_in": "r²SCAN+rVV10", "starting_structure": "a calculated one from the Materials Project"}, "values": {"electron_mass_mₑ": 0.67, "electron_masses_by_direction_mₑ": {"in the ab plane": 0.85, "along c": 0.47}, "electron_density_of_states_mass_mₑ": 0.66, "effective_density_of_conduction_states_at_300_K_per_cm3": 1.3e+19, "distance_to_the_next_conduction_band_of_its_spin_eV": 0.43, "hole_mass_mₑ": 1.0, "hole_masses_by_direction_mₑ": {"in the ab plane": 0.96, "along c": 1.1}, "hole_density_of_states_mass_mₑ": 2.4, "effective_density_of_valence_states_at_300_K_per_cm3": 9.1e+19, "distance_to_the_next_valence_band_of_its_spin_eV": 0.01}, "ground_state": {"method": "r²SCAN+rVV10", "program": "dft", "energy_above_hull_meV_per_atom": 10, "magnetic_order": "antiferromagnetic"}, "notes_on_the_results": {"notes": ["The magnetic cell is twice as large as the crystal's primitive cell. That folds the bands, so the next band can be the same one, brought from another wavevector.", "The remaining notes are on the crystal's structure and ground state.", "The crystal lies 10 meV per atom above another structure of this formula, one built by analogy with a form of MnIn₂Te₄, in space group I-4."]}, "run_times": {"this_property": ["r²SCAN+rVV10 single point with band energies, 6 runs (14 atoms, 128 k-points, spin-polarised): from 53 s (bands at 36 k-points) to 4.6 min (bands at 263 k-points) on 16 vCPUs, summing to 17 min.", "BoltzTraP2, band interpolation and Boltzmann transport (14 atoms, 10 bands, 792 irreducible k-points): 23 s on 4 vCPUs (AMD EPYC).", "Together these used 4.6 vCPU-hours."]}}